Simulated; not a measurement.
{"series": "water at one passivated site (at H99, a dangling bond on Ge, backed by two Ge and one O) in a stack of GeO₂ on Ge(001), by the passivant", "what_changes": "the passivant", "about": "These values are gathered from the members' own records, and the series may have further members that aren't given here. A pair of members is compared in the methods that have both. The methods disagree on it if two put it in opposite orders, each by more than any stated margin, and it's otherwise too close to tell if one is within that margin. Signs are counted likewise. A percentage is null where the mean size is within the margin. Agreement between methods doesn't show that they're right.", "quantities": [{"quantity": "the barrier from the start, in eV", "methods_and_checks": [{"for": ["F"], "about": "Plane-wave PAW DFT, with waves that fade out about a cutoff of 510 eV and end at 561, the one k-point (¼, ¼, ¼) and 0.01 eV of Gaussian smearing. A learned potential proposed each route, and r²SCAN and HSE06 each relaxed its ends and its elastic band, unless a member's note says otherwise. The other hybrids are single points on HSE06's path, and the other functionals on r²SCAN's. Each member has its own lowest route, so the partner atoms can differ, as well as what the series changes. A route has a start and an end. Each is this route's own local minimum, with the reactants or the products side by side, and their lowest form can lie well under it. A site alone was relaxed once from the clean stack's structure, with no search for lower forms. Against 10 measured activation energies of H₂'s reaction with dangling bonds and of the H's loss, with zero-point terms, HSE06 was 0.35 eV off on average (16% of their size). That missed our marks, but beat predicting no change between like cases. The others' mean misses were: HISS 0.36 eV (17%), r²SCAN 0.39 eV (18%). At the Si and Ge of a channel, its barriers counted from H₂ in the gas were on average 0.33 eV too low (21%), and its energies to free an H atom 0.48 eV too high (18%). Some of the measured barriers count from H₂ dissolved in the oxide, which could move that first error by 0.1 eV (6%) either way. Those are all in Si, SiGe, SiC or SiO₂, and no other material's, passivant's or step's energy was checked."}, {"for": ["H"], "about": "Plane-wave PAW DFT, with waves that fade out about a cutoff of 510 eV and end at 561, the one k-point (¼, ¼, ¼) and 0.01 eV of Gaussian smearing. A learned potential proposed each route, and r²SCAN and HSE06 each relaxed its ends and its elastic band, unless a member's note says otherwise. The other hybrids are single points on HSE06's path, and the other functionals on r²SCAN's. Each member has its own lowest route, so the partner atoms can differ, as well as what the series changes. A route has a start and an end. Each is this route's own local minimum, with the reactants or the products side by side, and their lowest form can lie well under it. Against 10 measured activation energies of H₂'s reaction with dangling bonds and of the H's loss, with zero-point terms, HSE06 was 0.35 eV off on average (16% of their size). That missed our marks, but beat predicting no change between like cases. The others' mean misses were: HISS 0.36 eV (17%), r²SCAN 0.39 eV (18%). At the Si and Ge of a channel, its barriers counted from H₂ in the gas were on average 0.33 eV too low (21%), and its energies to free an H atom 0.48 eV too high (18%). Some of the measured barriers count from H₂ dissolved in the oxide, which could move that first error by 0.1 eV (6%) either way. Those are all in Si, SiGe, SiC or SiO₂, and no other material's, passivant's or step's energy was checked."}], "members": [{"member": "F", "note": "In HSE06 the path passes a well of at least 0.21 eV, so it is more than one step, and only one of its tops was climbed.", "HSE06": 0.83, "HISS": 0.9, "r²SCAN": 0.8, "r²SCAN+rVV10": 0.8, "RPBE": 0.73}, {"member": "H", "note": "In HSE06 and r²SCAN the program warned that an end may lie above its minimum, which would make the barrier from it too low. In HSE06 the path from the end has to climb at least 1.55 eV out of a well past the top, which is more than its barrier. So no rate is given that way. In HSE06 the path passes a well of at least 1.55 eV, so it is more than one step, and only one of its tops was climbed. In HSE06 the path dips at least 1.24 eV under its start on that side of the top, so the barrier from that dip is higher. In r²SCAN the path from the end has to climb at least 1.47 eV out of a well past the top, which is more than its barrier. So no rate is given that way. In r²SCAN the path passes a well of at least 1.47 eV, so it is more than one step, and only one of its tops was climbed. In r²SCAN the path dips at least 1.26 eV under its start on that side of the top, so the barrier from that dip is higher. In r²SCAN another route's end, with the products placed otherwise, lies 0.61 eV under this one's, so the barrier from there is that much higher.", "HSE06": 0.99, "HISS": 1.23, "r²SCAN": 0.87, "r²SCAN+rVV10": 0.85, "RPBE": 0.69}], "agreement": {"margin": 0.05, "all methods": {"on_each_member's_sign": {"agree": 2, "disagree": 0}, "on_each_pair's_order": {"agree": 0, "disagree": 0, "too_close_to_tell": 1}}, "HISS against HSE06": {"on_each_member's_sign": {"agree": 2, "disagree": 0}, "on_each_pair's_order": {"agree": 1, "disagree": 0}, "mean_difference": 0.155, "mean_absolute_difference_as_percent_of_the_mean_size": 17.0, "mean_absolute_difference_in_changes_between_members_as_percent_of_their_mean_size": 106.2}, "r²SCAN against HSE06": {"on_each_member's_sign": {"agree": 2, "disagree": 0}, "on_each_pair's_order": {"agree": 1, "disagree": 0}, "mean_difference": -0.075, "mean_absolute_difference_as_percent_of_the_mean_size": 8.2, "mean_absolute_difference_in_changes_between_members_as_percent_of_their_mean_size": 56.3}, "r²SCAN+rVV10 against HSE06": {"on_each_member's_sign": {"agree": 2, "disagree": 0}, "on_each_pair's_order": {"agree": 0, "disagree": 0, "too_close_to_tell": 1}, "mean_difference": -0.085, "mean_absolute_difference_as_percent_of_the_mean_size": 9.3, "mean_absolute_difference_in_changes_between_members_as_percent_of_their_mean_size": 68.8}, "RPBE against HSE06": {"on_each_member's_sign": {"agree": 2, "disagree": 0}, "on_each_pair's_order": {"agree": 0, "disagree": 0, "too_close_to_tell": 1}, "mean_difference": -0.2, "mean_absolute_difference_as_percent_of_the_mean_size": 22.0, "mean_absolute_difference_in_changes_between_members_as_percent_of_their_mean_size": 125.0}}}, {"quantity": "the reverse barrier, in eV", "methods_and_checks": [{"for": ["F"], "about": "Plane-wave PAW DFT, with waves that fade out about a cutoff of 510 eV and end at 561, the one k-point (¼, ¼, ¼) and 0.01 eV of Gaussian smearing. A learned potential proposed each route, and r²SCAN and HSE06 each relaxed its ends and its elastic band, unless a member's note says otherwise. The other hybrids are single points on HSE06's path, and the other functionals on r²SCAN's. Each member has its own lowest route, so the partner atoms can differ, as well as what the series changes. A route has a start and an end. Each is this route's own local minimum, with the reactants or the products side by side, and their lowest form can lie well under it. A site alone was relaxed once from the clean stack's structure, with no search for lower forms. Against 10 measured activation energies of H₂'s reaction with dangling bonds and of the H's loss, with zero-point terms, HSE06 was 0.35 eV off on average (16% of their size). That missed our marks, but beat predicting no change between like cases. The others' mean misses were: HISS 0.36 eV (17%), r²SCAN 0.39 eV (18%). At the Si and Ge of a channel, its barriers counted from H₂ in the gas were on average 0.33 eV too low (21%), and its energies to free an H atom 0.48 eV too high (18%). Some of the measured barriers count from H₂ dissolved in the oxide, which could move that first error by 0.1 eV (6%) either way. Those are all in Si, SiGe, SiC or SiO₂, and no other material's, passivant's or step's energy was checked."}, {"for": ["H"], "about": "Plane-wave PAW DFT, with waves that fade out about a cutoff of 510 eV and end at 561, the one k-point (¼, ¼, ¼) and 0.01 eV of Gaussian smearing. A learned potential proposed each route, and r²SCAN and HSE06 each relaxed its ends and its elastic band, unless a member's note says otherwise. The other hybrids are single points on HSE06's path, and the other functionals on r²SCAN's. Each member has its own lowest route, so the partner atoms can differ, as well as what the series changes. A route has a start and an end. Each is this route's own local minimum, with the reactants or the products side by side, and their lowest form can lie well under it. Against 10 measured activation energies of H₂'s reaction with dangling bonds and of the H's loss, with zero-point terms, HSE06 was 0.35 eV off on average (16% of their size). That missed our marks, but beat predicting no change between like cases. The others' mean misses were: HISS 0.36 eV (17%), r²SCAN 0.39 eV (18%). At the Si and Ge of a channel, its barriers counted from H₂ in the gas were on average 0.33 eV too low (21%), and its energies to free an H atom 0.48 eV too high (18%). Some of the measured barriers count from H₂ dissolved in the oxide, which could move that first error by 0.1 eV (6%) either way. Those are all in Si, SiGe, SiC or SiO₂, and no other material's, passivant's or step's energy was checked."}], "members": [{"member": "F", "note": "In HSE06 the path passes a well of at least 0.21 eV, so it is more than one step, and only one of its tops was climbed.", "HSE06": 0.74, "HISS": 0.77, "r²SCAN": 0.73, "r²SCAN+rVV10": 0.73, "RPBE": 0.72}, {"member": "H", "note": "In HSE06 and r²SCAN the program warned that an end may lie above its minimum, which would make the barrier from it too low. In HSE06 the path from the end has to climb at least 1.55 eV out of a well past the top, which is more than its barrier. So no rate is given that way. In HSE06 the path passes a well of at least 1.55 eV, so it is more than one step, and only one of its tops was climbed. In HSE06 the path dips at least 1.24 eV under its start on that side of the top, so the barrier from that dip is higher. In r²SCAN the path from the end has to climb at least 1.47 eV out of a well past the top, which is more than its barrier. So no rate is given that way. In r²SCAN the path passes a well of at least 1.47 eV, so it is more than one step, and only one of its tops was climbed. In r²SCAN the path dips at least 1.26 eV under its start on that side of the top, so the barrier from that dip is higher. In r²SCAN another route's end, with the products placed otherwise, lies 0.61 eV under this one's, so the barrier from there is that much higher.", "HSE06": 0.58, "HISS": 0.74, "r²SCAN": 0.51, "r²SCAN+rVV10": 0.5, "RPBE": 0.44}], "agreement": {"margin": 0.05, "all methods": {"on_each_member's_sign": {"agree": 2, "disagree": 0}, "on_each_pair's_order": {"agree": 0, "disagree": 0, "too_close_to_tell": 1}}, "HISS against HSE06": {"on_each_member's_sign": {"agree": 2, "disagree": 0}, "on_each_pair's_order": {"agree": 0, "disagree": 0, "too_close_to_tell": 1}, "mean_difference": 0.095, "mean_absolute_difference_as_percent_of_the_mean_size": 14.4, "mean_absolute_difference_in_changes_between_members_as_percent_of_their_mean_size": 81.2}, "r²SCAN against HSE06": {"on_each_member's_sign": {"agree": 2, "disagree": 0}, "on_each_pair's_order": {"agree": 1, "disagree": 0}, "mean_difference": -0.04, "mean_absolute_difference_as_percent_of_the_mean_size": 6.1, "mean_absolute_difference_in_changes_between_members_as_percent_of_their_mean_size": 37.5}, "r²SCAN+rVV10 against HSE06": {"on_each_member's_sign": {"agree": 2, "disagree": 0}, "on_each_pair's_order": {"agree": 1, "disagree": 0}, "mean_difference": -0.045, "mean_absolute_difference_as_percent_of_the_mean_size": 6.8, "mean_absolute_difference_in_changes_between_members_as_percent_of_their_mean_size": 43.7}, "RPBE against HSE06": {"on_each_member's_sign": {"agree": 2, "disagree": 0}, "on_each_pair's_order": {"agree": 1, "disagree": 0}, "mean_difference": -0.08, "mean_absolute_difference_as_percent_of_the_mean_size": 12.1, "mean_absolute_difference_in_changes_between_members_as_percent_of_their_mean_size": 75.0}}}, {"quantity": "the reaction energy, in eV", "methods_and_checks": [{"for": ["F"], "about": "Plane-wave PAW DFT, with waves that fade out about a cutoff of 510 eV and end at 561, the one k-point (¼, ¼, ¼) and 0.01 eV of Gaussian smearing. A learned potential proposed each route, and r²SCAN and HSE06 each relaxed its ends and its elastic band, unless a member's note says otherwise. The other hybrids are single points on HSE06's path, and the other functionals on r²SCAN's. Each member has its own lowest route, so the partner atoms can differ, as well as what the series changes. A route has a start and an end. Each is this route's own local minimum, with the reactants or the products side by side, and their lowest form can lie well under it. A site alone was relaxed once from the clean stack's structure, with no search for lower forms. Against 10 measured activation energies of H₂'s reaction with dangling bonds and of the H's loss, with zero-point terms, HSE06 was 0.35 eV off on average (16% of their size). That missed our marks, but beat predicting no change between like cases. The others' mean misses were: HISS 0.36 eV (17%), r²SCAN 0.39 eV (18%). At the Si and Ge of a channel, its barriers counted from H₂ in the gas were on average 0.33 eV too low (21%), and its energies to free an H atom 0.48 eV too high (18%). Some of the measured barriers count from H₂ dissolved in the oxide, which could move that first error by 0.1 eV (6%) either way. Those are all in Si, SiGe, SiC or SiO₂, and no other material's, passivant's or step's energy was checked."}, {"for": ["H"], "about": "Plane-wave PAW DFT, with waves that fade out about a cutoff of 510 eV and end at 561, the one k-point (¼, ¼, ¼) and 0.01 eV of Gaussian smearing. A learned potential proposed each route, and r²SCAN and HSE06 each relaxed its ends and its elastic band, unless a member's note says otherwise. The other hybrids are single points on HSE06's path, and the other functionals on r²SCAN's. Each member has its own lowest route, so the partner atoms can differ, as well as what the series changes. A route has a start and an end. Each is this route's own local minimum, with the reactants or the products side by side, and their lowest form can lie well under it. Against 10 measured activation energies of H₂'s reaction with dangling bonds and of the H's loss, with zero-point terms, HSE06 was 0.35 eV off on average (16% of their size). That missed our marks, but beat predicting no change between like cases. The others' mean misses were: HISS 0.36 eV (17%), r²SCAN 0.39 eV (18%). At the Si and Ge of a channel, its barriers counted from H₂ in the gas were on average 0.33 eV too low (21%), and its energies to free an H atom 0.48 eV too high (18%). Some of the measured barriers count from H₂ dissolved in the oxide, which could move that first error by 0.1 eV (6%) either way. Those are all in Si, SiGe, SiC or SiO₂, and no other material's, passivant's or step's energy was checked."}], "members": [{"member": "F", "note": "In HSE06 the path passes a well of at least 0.21 eV, so it is more than one step, and only one of its tops was climbed.", "HSE06": 0.09, "HISS": 0.13, "r²SCAN": 0.08, "r²SCAN+rVV10": 0.06, "RPBE": 0.01}, {"member": "H", "note": "In HSE06 and r²SCAN the program warned that an end may lie above its minimum, which would make the barrier from it too low. In HSE06 the path from the end has to climb at least 1.55 eV out of a well past the top, which is more than its barrier. So no rate is given that way. In HSE06 the path passes a well of at least 1.55 eV, so it is more than one step, and only one of its tops was climbed. In HSE06 the path dips at least 1.24 eV under its start on that side of the top, so the barrier from that dip is higher. In r²SCAN the path from the end has to climb at least 1.47 eV out of a well past the top, which is more than its barrier. So no rate is given that way. In r²SCAN the path passes a well of at least 1.47 eV, so it is more than one step, and only one of its tops was climbed. In r²SCAN the path dips at least 1.26 eV under its start on that side of the top, so the barrier from that dip is higher. In r²SCAN another route's end, with the products placed otherwise, lies 0.61 eV under this one's, so the barrier from there is that much higher.", "HSE06": 0.41, "HISS": 0.49, "r²SCAN": 0.36, "r²SCAN+rVV10": 0.36, "RPBE": 0.24}], "agreement": {"margin": 0.05, "all methods": {"on_each_member's_sign": {"agree": 1, "disagree": 0, "too_close_to_tell": 1}, "on_each_pair's_order": {"agree": 1, "disagree": 0}}, "HISS against HSE06": {"on_each_member's_sign": {"agree": 2, "disagree": 0}, "on_each_pair's_order": {"agree": 1, "disagree": 0}, "mean_difference": 0.06, "mean_absolute_difference_as_percent_of_the_mean_size": 24.0, "mean_absolute_difference_in_changes_between_members_as_percent_of_their_mean_size": 12.5}, "r²SCAN against HSE06": {"on_each_member's_sign": {"agree": 2, "disagree": 0}, "on_each_pair's_order": {"agree": 1, "disagree": 0}, "mean_difference": -0.03, "mean_absolute_difference_as_percent_of_the_mean_size": 12.0, "mean_absolute_difference_in_changes_between_members_as_percent_of_their_mean_size": 12.5}, "r²SCAN+rVV10 against HSE06": {"on_each_member's_sign": {"agree": 2, "disagree": 0}, "on_each_pair's_order": {"agree": 1, "disagree": 0}, "mean_difference": -0.04, "mean_absolute_difference_as_percent_of_the_mean_size": 16.0, "mean_absolute_difference_in_changes_between_members_as_percent_of_their_mean_size": 6.2}, "RPBE against HSE06": {"on_each_member's_sign": {"agree": 1, "disagree": 0, "too_close_to_tell": 1}, "on_each_pair's_order": {"agree": 1, "disagree": 0}, "mean_difference": -0.125, "mean_absolute_difference_as_percent_of_the_mean_size": 50.0, "mean_absolute_difference_in_changes_between_members_as_percent_of_their_mean_size": 28.1}}}, {"quantity": "the top's height over the separated reactants, with the site neutral, any molecule in the gas and any carrier at the band edge of Ge, in eV", "methods_and_checks": [{"for": ["F"], "about": "Plane-wave PAW DFT, with waves that fade out about a cutoff of 510 eV and end at 561, the one k-point (¼, ¼, ¼) and 0.01 eV of Gaussian smearing. A learned potential proposed each route, and r²SCAN and HSE06 each relaxed its ends and its elastic band, unless a member's note says otherwise. The other hybrids are single points on HSE06's path, and the other functionals on r²SCAN's. Each member has its own lowest route, so the partner atoms can differ, as well as what the series changes. A route has a start and an end. Each is this route's own local minimum, with the reactants or the products side by side, and their lowest form can lie well under it. A site alone was relaxed once from the clean stack's structure, with no search for lower forms. Against 10 measured activation energies of H₂'s reaction with dangling bonds and of the H's loss, with zero-point terms, HSE06 was 0.35 eV off on average (16% of their size). That missed our marks, but beat predicting no change between like cases. The others' mean misses were: HISS 0.36 eV (17%), r²SCAN 0.39 eV (18%). At the Si and Ge of a channel, its barriers counted from H₂ in the gas were on average 0.33 eV too low (21%), and its energies to free an H atom 0.48 eV too high (18%). Some of the measured barriers count from H₂ dissolved in the oxide, which could move that first error by 0.1 eV (6%) either way. Those are all in Si, SiGe, SiC or SiO₂, and no other material's, passivant's or step's energy was checked."}, {"for": ["H"], "about": "Plane-wave PAW DFT, with waves that fade out about a cutoff of 510 eV and end at 561, the one k-point (¼, ¼, ¼) and 0.01 eV of Gaussian smearing. A learned potential proposed each route, and r²SCAN and HSE06 each relaxed its ends and its elastic band, unless a member's note says otherwise. The other hybrids are single points on HSE06's path, and the other functionals on r²SCAN's. Each member has its own lowest route, so the partner atoms can differ, as well as what the series changes. A route has a start and an end. Each is this route's own local minimum, with the reactants or the products side by side, and their lowest form can lie well under it. Against 10 measured activation energies of H₂'s reaction with dangling bonds and of the H's loss, with zero-point terms, HSE06 was 0.35 eV off on average (16% of their size). That missed our marks, but beat predicting no change between like cases. The others' mean misses were: HISS 0.36 eV (17%), r²SCAN 0.39 eV (18%). At the Si and Ge of a channel, its barriers counted from H₂ in the gas were on average 0.33 eV too low (21%), and its energies to free an H atom 0.48 eV too high (18%). Some of the measured barriers count from H₂ dissolved in the oxide, which could move that first error by 0.1 eV (6%) either way. Those are all in Si, SiGe, SiC or SiO₂, and no other material's, passivant's or step's energy was checked."}], "members": [{"member": "F", "note": "In HSE06 the path passes a well of at least 0.21 eV, so it is more than one step, and only one of its tops was climbed.", "HSE06": 0.89, "HISS": 0.92, "r²SCAN": 0.6, "r²SCAN+rVV10": 0.37, "RPBE": 1.25}, {"member": "H", "note": "In HSE06 and r²SCAN the program warned that an end may lie above its minimum, which would make the barrier from it too low. In HSE06 the path from the end has to climb at least 1.55 eV out of a well past the top, which is more than its barrier. So no rate is given that way. In HSE06 the path passes a well of at least 1.55 eV, so it is more than one step, and only one of its tops was climbed. In HSE06 the path dips at least 1.24 eV under its start on that side of the top, so the barrier from that dip is higher. In r²SCAN the path from the end has to climb at least 1.47 eV out of a well past the top, which is more than its barrier. So no rate is given that way. In r²SCAN the path passes a well of at least 1.47 eV, so it is more than one step, and only one of its tops was climbed. In r²SCAN the path dips at least 1.26 eV under its start on that side of the top, so the barrier from that dip is higher. In r²SCAN another route's end, with the products placed otherwise, lies 0.61 eV under this one's, so the barrier from there is that much higher.", "HSE06": 1.48, "HISS": 1.62, "r²SCAN": 1.13, "r²SCAN+rVV10": 0.91, "RPBE": 1.74}], "agreement": {"margin": 0.05, "all methods": {"on_each_member's_sign": {"agree": 2, "disagree": 0}, "on_each_pair's_order": {"agree": 1, "disagree": 0}}, "HISS against HSE06": {"on_each_member's_sign": {"agree": 2, "disagree": 0}, "on_each_pair's_order": {"agree": 1, "disagree": 0}, "mean_difference": 0.085, "mean_absolute_difference_as_percent_of_the_mean_size": 7.2, "mean_absolute_difference_in_changes_between_members_as_percent_of_their_mean_size": 18.6}, "r²SCAN against HSE06": {"on_each_member's_sign": {"agree": 2, "disagree": 0}, "on_each_pair's_order": {"agree": 1, "disagree": 0}, "mean_difference": -0.32, "mean_absolute_difference_as_percent_of_the_mean_size": 27.0, "mean_absolute_difference_in_changes_between_members_as_percent_of_their_mean_size": 10.2}, "r²SCAN+rVV10 against HSE06": {"on_each_member's_sign": {"agree": 2, "disagree": 0}, "on_each_pair's_order": {"agree": 1, "disagree": 0}, "mean_difference": -0.545, "mean_absolute_difference_as_percent_of_the_mean_size": 46.0, "mean_absolute_difference_in_changes_between_members_as_percent_of_their_mean_size": 8.5}, "RPBE against HSE06": {"on_each_member's_sign": {"agree": 2, "disagree": 0}, "on_each_pair's_order": {"agree": 1, "disagree": 0}, "mean_difference": 0.31, "mean_absolute_difference_as_percent_of_the_mean_size": 26.2, "mean_absolute_difference_in_changes_between_members_as_percent_of_their_mean_size": 16.9}}}]}